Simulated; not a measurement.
{"material": "P-3m1 Zr₅Te₆(10-10) on Pbcn Mo₂C(101)", "family": "joints between two conductors", "design": {"substrate": "Mo2C", "film": "Zr5Te6", "fit": 1}, "method": "One abrupt interface between two stoichiometric slabs in vacuum, at 0 K, with the film strained to the substrate. Indices are on the axes of each space group's standard setting. Each crystal was relaxed beforehand in r²SCAN+rVV10 in VASP. The learned potential PET-MAD ranked its faces and endings, and with D3 chose the arrangement, and but for magnetic metals and some other magnets set the film's thinning and inner displacements and each slab's far face, which DFT holds as they are. r²SCAN+rVV10 in our DFT code (PAW, 480 eV, dipole correction) relaxed up to 6 Å on each side of the interface, and the same atoms of each slab alone, for up to three pairs of endings. The values are those of the pair with the highest work of separation less the cost of its two cuts, which is the potential's less what the bare slabs gain in DFT.", "check_against_measurements": {"summary": "The works were compared with published values for 30 pairs. The 6 pairs of solid elements, whose values rest on estimated surface energies, were 0.27 J/m² off (root mean square), but the 24 of a metal on a carbide, nitride or boride, mostly measured as liquid drops and then raised by 28% (the median by which the solid metals' calculated surface energies exceed their liquids' measured surface tensions), were 1.3 J/m² too high on average, and their differences hardly beat predicting none (1.15 against 1.26 J/m²). The work functions of 41 faces, nearly all of elements, were 0.31 eV off, and 0.11 eV too low on average. Works between other compounds, and the distance, are unchecked. About a fifth of the library was added after this comparison: most of its magnets, ordered alloys and semimetals, every crystal of over 24 atoms, and those with Pr, Nd or a noble gas.", "properties": {"work of separation": {"bar": "missed, with an error in a change of 1.18 J/m², against a bar of 0.45 and 1.44 for predicting no change", "least_change_taken_as_resolved": "1.45 J/m²"}, "contact potential": {"bar": "missed, with an error in a change of 0.41 eV, against a bar of 0.30 and 0.82 for predicting no change", "least_change_taken_as_resolved": "0.45 eV"}}}, "warnings": ["Only those faces of Zr₅Te₆ that have small cells were tried, so it may have one of lower energy.", "Nothing tests how far the two crystals would react in time, or whether this interface could be grown. Other faces, endings or oxygen contents can give very different values."], "caution": "Some of these results are doubtful; see the notes after them.", "substrate": {"formula": "Mo2C", "space_group": "Pbcn", "lattice_lengths_A": [4.721, 6.046, 5.207], "face": "(101)", "cells_in_the_ending": 1, "outer_planes_before_relaxing": "Mo₂C₂, Mo₂ at 0.6 Å, Mo₂C₂ at 1.9 Å, Mo₂ at 2.3 Å", "on_the_relaxed_bare_face": "each element's outermost atom lies at a depth of 0.0 Å for C and 0.2 Å for Mo", "bare_work_function_eV": 4.36}, "film": {"formula": "Zr5Te6", "space_group": "P-3m1", "lattice_lengths_A": [11.77, 11.77, 7.124], "face": "(10-10)", "cells_in_the_ending": 1, "outer_planes_before_relaxing": "Te₃, Zr₂ at 0.9 Å, Zr at 1.2 Å, Zr₂ at 1.5 Å", "on_the_relaxed_bare_face": "each element's outermost atom lies at a depth of 0.0 Å for Te and 1.4 Å for Zr", "note": "The lattice lengths are the unstrained crystal's, and the bare levels the strained film's.", "bare_work_function_eV": 4.25}, "fit": "1 cell of Zr₅Te₆(10-10) on 2 of Mo₂C(101), with [0001] along [10-1], in 85.0 Å² and 150 atoms; the film is strained by +2.7% and −1.3% in the plane and −0.3% along its normal", "values": {"work_of_separation_J_per_m2": 2.71, "shortest_distance_across_A": 2.2, "contact_potential_eV": -0.12}, "standard_errors": {"work_of_separation_J_per_m2": 0.02, "contact_potential_eV": 0.05, "shortest_distance_across_A": 0.02}, "definitions": {"work_of_separation_J_per_m2": "The energy to part the interface into two relaxed slabs, with the film still strained.", "shortest_distance_across_A": "The shortest distance between an atom of the substrate and one of the film.", "contact_potential_eV": "The film's work function less the substrate's, on the bare faces that join.", "standard_errors": "Rough allowances for tied endings, a field in a slab, charge in r²SCAN's bands or a semimetal's gap on the k-mesh. They aren't statistical, and leave out the method's own error."}, "search": ["the learned potential PET-MAD, with D3's dispersion, relaxed 108 placings of 9 pairs of endings, and has a work of separation of 2.83 J/m² for this one", "Mo₂C ends, before relaxing and in one cell of its face, in Mo₂C₂, Mo₂ at 0.6 Å, Mo₂C₂ at 1.9 Å, Mo₂ at 2.3 Å", "Zr₅Te₆ ends, before relaxing and in one cell of its face, in Te₃, Zr₂ at 0.9 Å, Zr at 1.2 Å, Zr₂ at 1.5 Å"], "other_endings": ["in the same DFT with Zr₅Te₆ ending in another arrangement of the same planes, which ranks 0.06 J/m² behind: contact potential −0.13 eV and work of separation 2.66 J/m², with a bare work function of 4.23 eV for Zr₅Te₆ and Zr–C nearest across (its joined cell's furthest atom, of Zr, moved 1.75 Å; less sure, for a rearranged joined cell)", "in the same DFT with Mo₂C ending in MoC₂, Mo₂ at 0.5 Å, Mo₂C₂ at 1.9 Å, Mo₂ at 2.3 Å (the cut goes through a plane of Mo₂C₂, and leaves it partly filled, with MoC₂), which ranks 0.08 J/m² behind: contact potential −0.22 eV and work of separation 2.74 J/m², with a bare work function of 4.46 eV for Mo₂C and Zr–C nearest across (its joined cell's furthest atom, of Zr, moved 3.05 Å; less sure, for a rearranged joined cell)", "another pair of endings ties with the first, in this ranking or in the potential's alone, so its values could have come first"], "bonding": "shortest distance across 2.20 Å (Zr–C, the film's atom first); contacts within 1.17 times their covalent radii and 0.7 Å of both atoms' shortest: Zr–C 5.9 per nm² at 2.20–2.58 Å, Te–Mo 10.6 per nm² at 2.66–3.23 Å, Zr–Mo 8.2 per nm² at 2.78–3.14 Å", "structure": {"cell_A": [[0.0, 7.029, 0.0], [-12.092, 0.0, 0.0], [0.0, 0.0, 44.8]], "symbols": "Mo Mo C C Mo Mo Mo Mo C C Mo Mo Mo Mo C C Mo Mo Mo Mo C C Mo Mo Mo Mo C C Mo Mo Mo Mo C C Mo Mo Mo Mo C C Mo Mo Mo Mo C C Mo Mo Mo Mo C C Mo Mo Mo Mo C C Mo Mo Mo Mo C C Mo Mo Mo Mo C C Mo Mo Mo Mo C C Mo Mo Mo Mo C C Mo Mo Te Te Te Zr Zr Zr Zr Zr Te Te Te Te Te Te Zr Zr Zr Zr Zr Te Te Te Te Te Te Zr Zr Zr Zr Zr Te Te Te Te Te Te Zr Zr Zr Zr Zr Te Te Te Te Te Te Zr Zr Zr Zr Zr Te Te Te Te Te Te Zr Zr Zr Zr Zr Te Te Te", "substrate_atoms": 84, "positions_from_the_learned_potential_A": [[-3.77, 2.81, 6.72], [-0.68, 3.0, 6.8], [-2.17, 1.52, 6.58], [-0.71, 5.01, 6.85], [-0.86, 0.01, 7.24], [-3.64, 0.2, 7.36], [-2.31, 4.96, 8.27], [-5.32, 4.92, 8.38], [-3.78, 3.47, 8.6], [-5.32, 6.98, 8.6], [-5.35, 2.04, 8.84], [-2.25, 1.98, 8.87], [-3.77, 6.82, 10.06], [-0.76, 6.83, 10.09], [-2.28, 5.37, 10.32], [-0.75, 1.88, 10.37], [-0.73, 3.96, 10.62], [-3.76, 3.92, 10.64], [-2.29, 1.74, 11.79], [-5.31, 1.71, 11.83], [-3.76, 0.28, 12.09], [-5.31, 3.79, 12.09], [-5.31, 5.87, 12.35], [-2.29, 5.84, 12.39], [-3.78, 3.67, 13.56], [-0.72, 3.63, 13.59], [-2.29, 2.21, 13.84], [-0.76, 5.71, 13.84], [-0.75, 0.75, 14.09], [-3.78, 0.74, 14.14], [-2.3, 5.63, 15.3], [-5.31, 5.56, 15.31], [-3.79, 4.1, 15.61], [-5.3, 0.61, 15.61], [-5.33, 2.68, 15.91], [-2.32, 2.57, 15.89], [-3.68, 0.38, 16.96], [-0.74, 0.49, 17.06], [-2.16, 5.99, 17.49], [-0.73, 2.51, 17.27], [-0.75, 4.51, 17.24], [-3.74, 4.62, 17.55], [-9.82, 2.81, 6.72], [-6.72, 3.0, 6.8], [-8.22, 1.52, 6.58], [-6.76, 5.01, 6.85], [-6.91, 0.01, 7.24], [-9.69, 0.2, 7.36], [-8.36, 4.96, 8.27], [-11.37, 4.92, 8.38], [-9.82, 3.47, 8.6], [-11.37, 6.98, 8.6], [-11.4, 2.04, 8.84], [-8.3, 1.98, 8.87], [-9.81, 6.82, 10.06], [-6.81, 6.83, 10.09], [-8.33, 5.37, 10.32], [-6.8, 1.88, 10.37], [-6.77, 3.96, 10.62], [-9.81, 3.92, 10.64], [-8.33, 1.74, 11.79], [-11.36, 1.71, 11.83], [-9.81, 0.28, 12.09], [-11.35, 3.79, 12.09], [-11.36, 5.87, 12.35], [-8.33, 5.84, 12.39], [-9.81, 3.66, 13.55], [-6.78, 3.63, 13.57], [-8.31, 2.22, 13.85], [-6.8, 5.71, 13.83], [-6.81, 0.75, 14.13], [-9.81, 0.78, 14.09], [-8.31, 5.54, 15.33], [-11.34, 5.56, 15.28], [-9.82, 4.09, 15.63], [-11.36, 0.59, 15.57], [-11.37, 2.67, 15.75], [-8.34, 2.62, 15.95], [-9.64, 0.43, 16.78], [-6.86, 0.48, 17.01], [-8.35, 5.95, 17.42], [-6.84, 2.51, 17.51], [-6.79, 4.58, 17.41], [-9.94, 4.6, 17.63], [-4.47, 3.92, 38.17], [-8.49, 4.0, 38.22], [-0.45, 4.0, 38.22], [-6.67, 2.35, 36.87], [-2.26, 2.35, 36.86], [-10.52, 2.45, 36.67], [-6.42, 5.53, 36.6], [-2.53, 5.51, 36.58], [-0.34, 0.34, 36.02], [-8.61, 0.34, 36.03], [-4.46, 0.54, 36.0], [-10.51, 4.38, 34.7], [-2.59, 3.7, 34.46], [-6.36, 3.72, 34.48], [-4.48, 5.79, 33.51], [-8.1, 5.78, 33.58], [-0.82, 5.75, 33.56], [-8.86, 2.21, 33.71], [-0.09, 2.2, 33.7], [-6.42, 0.8, 32.51], [-2.5, 0.74, 32.49], [-10.51, 0.18, 32.38], [-4.48, 3.73, 31.38], [-8.53, 4.02, 31.28], [-0.41, 3.99, 31.26], [-2.63, 5.72, 30.54], [-6.31, 5.77, 30.57], [-10.47, 2.16, 30.15], [-2.32, 2.23, 29.84], [-6.64, 2.23, 29.86], [-0.35, 0.18, 29.11], [-8.55, 0.18, 29.1], [-4.47, 0.43, 29.03], [-10.54, 4.07, 27.95], [-2.55, 4.32, 27.86], [-6.46, 4.3, 27.87], [-0.6, 2.26, 27.12], [-8.38, 2.26, 27.12], [-4.5, 2.34, 26.81], [-0.28, 5.79, 26.43], [-8.7, 5.75, 26.4], [-6.47, 0.47, 25.7], [-2.5, 0.49, 25.71], [-10.52, 0.75, 25.59], [-4.49, 4.32, 24.59], [-8.58, 3.69, 24.46], [-0.4, 3.76, 24.47], [-10.48, 5.79, 23.51], [-2.11, 5.82, 23.43], [-6.87, 5.74, 23.42], [-2.78, 2.28, 23.49], [-6.17, 2.25, 23.53], [-0.38, 0.66, 22.23], [-8.5, 0.63, 22.13], [-4.5, 0.28, 22.32], [-10.43, 4.27, 20.82], [-2.62, 4.09, 21.1], [-6.64, 3.75, 21.09], [-8.21, 5.95, 19.65], [-0.87, 5.9, 19.7], [-5.12, 2.47, 18.92], [-8.57, 2.56, 19.02], [-0.33, 2.77, 19.41], [-5.38, 6.27, 19.04], [-2.65, 1.1, 19.46], [-10.69, 0.53, 19.19]], "relaxed_positions_A": [[-3.77, 2.81, 6.72], [-0.68, 3.0, 6.8], [-2.17, 1.52, 6.58], [-0.71, 5.01, 6.85], [-0.86, 0.01, 7.24], [-3.64, 0.2, 7.36], [-2.31, 4.96, 8.27], [-5.32, 4.92, 8.38], [-3.78, 3.47, 8.6], [-5.32, 6.98, 8.6], [-5.35, 2.04, 8.84], [-2.25, 1.98, 8.87], [-3.77, 6.82, 10.06], [-0.76, 6.83, 10.09], [-2.28, 5.37, 10.32], [-0.75, 1.88, 10.37], [-0.73, 3.96, 10.62], [-3.76, 3.92, 10.64], [-2.29, 1.74, 11.79], [-5.31, 1.71, 11.83], [-3.76, 0.28, 12.09], [-5.31, 3.79, 12.09], [-5.31, 5.87, 12.35], [-2.29, 5.84, 12.39], [-3.77, 3.67, 13.56], [-0.75, 3.62, 13.55], [-2.29, 2.21, 13.88], [-0.76, 5.72, 13.84], [-0.76, 0.77, 14.11], [-3.79, 0.76, 14.14], [-2.3, 5.63, 15.29], [-5.31, 5.58, 15.31], [-3.79, 4.12, 15.61], [-5.31, 0.63, 15.61], [-5.35, 2.69, 15.9], [-2.35, 2.59, 15.94], [-3.65, 0.4, 16.93], [-0.71, 0.48, 17.05], [-2.17, 5.99, 17.51], [-0.68, 2.48, 17.3], [-0.75, 4.51, 17.26], [-3.77, 4.64, 17.54], [-9.82, 2.81, 6.72], [-6.72, 3.0, 6.8], [-8.22, 1.52, 6.58], [-6.76, 5.01, 6.85], [-6.91, 0.01, 7.24], [-9.69, 0.2, 7.36], [-8.36, 4.96, 8.27], [-11.37, 4.92, 8.38], [-9.82, 3.47, 8.6], [-11.37, 6.98, 8.6], [-11.4, 2.04, 8.84], [-8.3, 1.98, 8.87], [-9.81, 6.82, 10.06], [-6.81, 6.83, 10.09], [-8.33, 5.37, 10.32], [-6.8, 1.88, 10.37], [-6.77, 3.96, 10.62], [-9.81, 3.92, 10.64], [-8.33, 1.74, 11.79], [-11.36, 1.71, 11.83], [-9.81, 0.28, 12.09], [-11.35, 3.79, 12.09], [-11.36, 5.87, 12.35], [-8.33, 5.84, 12.39], [-9.8, 3.68, 13.54], [-6.8, 3.64, 13.55], [-8.32, 2.22, 13.87], [-6.8, 5.74, 13.83], [-6.81, 0.78, 14.13], [-9.82, 0.77, 14.12], [-8.33, 5.55, 15.31], [-11.36, 5.57, 15.27], [-9.84, 4.12, 15.63], [-11.34, 0.61, 15.58], [-11.38, 2.69, 15.75], [-8.35, 2.66, 15.96], [-9.61, 0.48, 16.78], [-6.88, 0.49, 17.03], [-8.35, 5.97, 17.41], [-6.82, 2.53, 17.52], [-6.79, 4.61, 17.43], [-9.9, 4.57, 17.66], [-4.42, 3.9, 38.21], [-8.44, 3.98, 38.26], [-0.41, 3.99, 38.26], [-6.63, 2.33, 36.91], [-2.22, 2.34, 36.9], [-10.48, 2.43, 36.71], [-6.37, 5.51, 36.64], [-2.48, 5.5, 36.62], [-0.29, 0.32, 36.06], [-8.56, 0.33, 36.07], [-4.42, 0.52, 36.04], [-10.47, 4.37, 34.74], [-2.55, 3.68, 34.5], [-6.31, 3.7, 34.52], [-4.43, 5.78, 33.55], [-8.06, 5.76, 33.62], [-0.78, 5.73, 33.6], [-8.81, 2.2, 33.75], [-0.04, 2.19, 33.75], [-6.38, 0.78, 32.55], [-2.46, 0.72, 32.53], [-10.46, 0.16, 32.42], [-4.43, 3.71, 31.42], [-8.48, 4.0, 31.32], [-0.36, 3.97, 31.3], [-2.58, 5.71, 30.58], [-6.26, 5.75, 30.61], [-10.43, 2.14, 30.2], [-2.27, 2.21, 29.88], [-6.6, 2.21, 29.9], [-0.31, 0.17, 29.15], [-8.5, 0.17, 29.14], [-4.43, 0.41, 29.07], [-10.49, 4.05, 27.99], [-2.51, 4.3, 27.9], [-6.41, 4.28, 27.91], [-0.56, 2.25, 27.16], [-8.33, 2.25, 27.16], [-4.46, 2.32, 26.85], [-0.24, 5.78, 26.48], [-8.65, 5.73, 26.44], [-6.43, 0.46, 25.75], [-2.45, 0.48, 25.76], [-10.48, 0.74, 25.63], [-4.45, 4.3, 24.64], [-8.54, 3.68, 24.5], [-0.36, 3.74, 24.51], [-10.44, 5.79, 23.61], [-2.04, 5.83, 23.47], [-6.83, 5.75, 23.44], [-2.73, 2.25, 23.56], [-6.14, 2.22, 23.59], [-0.32, 0.67, 22.29], [-8.47, 0.63, 22.15], [-4.46, 0.26, 22.4], [-10.44, 4.3, 20.83], [-2.57, 4.07, 21.17], [-6.58, 3.72, 21.09], [-8.2, 5.91, 19.66], [-0.89, 5.9, 19.74], [-5.05, 2.45, 18.86], [-8.57, 2.57, 19.05], [-0.34, 2.75, 19.45], [-5.39, 6.31, 19.06], [-2.64, 1.07, 19.51], [-10.69, 0.52, 19.2]], "largest_force_eV_per_A": 0.042}, "notes_on_the_results": {"warnings": ["The joined cell has rearranged, moving an atom of Zr in Zr₅Te₆ by 1.4 Å, and another search could end elsewhere."]}, "run_times": ["structure search with the learned potential PET-MAD and D3 (150 atoms): 1,111 s on 16 vCPUs (AMD EPYC).", "r²SCAN+rVV10 relaxation of a slab in our DFT code, 7 runs (66 to 150 atoms): 88 to 1,239 s each on 16 vCPUs (AMD EPYC, Intel Xeon).", "r²SCAN+rVV10 single point of a slab in our DFT code, 3 runs (150 atoms): 419 to 686 s each on 60 vCPUs (Intel Xeon).", "r²SCAN+rVV10 single point of a slab in our DFT code, 4 runs (66 to 84 atoms): 132 to 288 s each on 16 vCPUs (AMD EPYC, Intel Xeon)."]}